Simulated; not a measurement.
{"film": "amorphous In–Ga–Zn oxide (In:Ga:Zn = 4:2:3)", "defect": "one H in an oxygen vacancy", "method": "Plane-wave PAW DFT in VASP 6.6.1, with the potentials In_d, Ga_d_GW, Zn, O and H, at 450 eV, in a periodic amorphous cell of about 72 metal atoms, made self-consistent at the one k-point (¼, ¼, ¼). Each run begins with a rough one in PBEsol, which in a charged cell gives a BRMIX warning, as it starts from neutral atoms. Every run is a single point at a structure that r²SCAN relaxed in our DFT code, in a cell that a learned potential had quenched. A defect's structure is a minimum from a search about one site. It needn't be the lowest there, nor its charge the stable one. The cell has one defect for about 100 O, and a uniform background cancels any charge. Its O are matched to the perfect film's by the least movement, which also names any vacant site, and a distance from the defect is from the nearest of that site and its H. r²SCAN and LAK are meta-GGAs, and HSE06 is a screened hybrid. A quadrupole coupling, as NMR sees it, is C_Q = eQV_zz/h, where V_zz is the largest principal value in size of the electric field gradient at the nucleus, with the atoms at rest and no spin. η is that tensor's asymmetry, from 0 to 1, and near 1 the sign of C_Q means little. Q is 2.85783 for ²H, −25.58 for ¹⁷O, 772 for ¹¹⁵In, 107 for ⁷¹Ga and 122 for ⁶⁷Zn, in mb (Pyykkö, Mol. Phys. 116, 1328, 2018), the last good to 8%. The cores are frozen, so their polarisation is left out. The atoms described are any H, any hydroxyl's O, the nearest metal to any H on metal and, where electrons are trapped, the nearby metal or pair of metals whose spheres gain most s electrons in r²SCAN. Beside an H, those must also match the metals that hold the electrons in our DFT code. If that leaves no O or no metal, the most changed one is added, which is that within 4 Å whose 1s level the defect moves most, up or down. In, Ga and Zn count as bonded to O within 2.65, 2.35 and 2.5 Å, and to H within 2.45, 2.2 and 2.25, and H to O within 1.3.", "film's_making": "The film is modelled by 6 cubic, periodic and stoichiometric cells of 168 atoms, with no surface and no hydrogen of their own. A learned potential cooled each from a melt, at 10 K/ps from 1,900 to 700 K, at no pressure. 2 more of this film's cells were dropped for beginning to crystallise. r²SCAN relaxed the cells to zero pressure, though a cube keeps a shear stress of about 1 GPa, and aged them: it put a vacancy (neutral, and +2) or a proton at each O, or a hydride beside each metal atom, relaxed, undid that and relaxed again, and kept any form that was over 0.04 eV lower with no O–O or metal–metal bond. A wider search can still find lower ones. A sputtered or ALD film isn't made so, and its structure may differ.", "known_errors": "Against PySCF's r²SCAN with all electrons in 11 small molecules, the gradients at In, Ga and Zn were on average 10 to 12% too small with the usual potentials, and 2 to 4% with semicore ones, which free the next s and p shells. With either they were about 4% too small at O, and 3% too large at H. In four cells of amorphous InGaZnO₄, semicore potentials raised In's by 10%, Ga's by 9% and Zn's by 4%. No value here is corrected for that. In five defects' cells with the usual potentials, a cutoff of 600 eV or four k-points moved an element's in r²SCAN by under 1% on average. No larger cell was tried, and no second code has repeated a film.", "lab_check": "Against seven measured couplings of Zn, Ga and O in crystalline oxides and hydroxides, r²SCAN's median miss was 20%, which misses our bar of 15%, LAK's 20% and HSE06's 18%. r²SCAN's were 20 to 26% too small at three Ga, 43% at the one Zn, and up to 17% too large at three O. With semicore potentials, which we tried afterwards, its median miss was 18%. We found none at In or H, or in a film.", "series": "Quadrupole couplings: single H atoms in oxygen vacancies in amorphous In–Ga–Zn oxide (In:Ga:Zn = 4:2:3)", "cell": {"name": "cell 5, site 96", "atoms_with_no_defect": "In32 Ga16 Zn24 O96", "side_Å": 12.91, "film's_density_g/cm³": 6.04}, "charge": "−1", "hydrogen_is": "H on metal", "metals_about_the_vacant_site_in_the_perfect_film": "In2Ga", "atoms_within_4_Å_of_the_defect_or_described_below,_by_their_numbers_in_this_cell,_xyz_in_Å": "the vacant site: -0.16 -0.27 0.16; H 167: 0.00 0.00 0.00; Ga 39: 1.41 -0.24 0.87; In 19: -1.08 1.56 -0.41; O 154: 2.17 -0.76 -1.12; O 162: 0.76 0.52 2.48; Zn 71: -1.21 0.05 2.59; O 76: -2.31 1.07 1.25; O 89: 0.53 2.02 -1.84; O 96: 1.76 -1.98 1.28; O 161: 0.55 2.83 0.78; O 99: 2.71 1.18 0.64; O 113: -2.58 0.41 -1.56; In 17: 1.51 0.31 -2.79; Ga 35: 1.97 2.47 -0.59; O 166: -0.87 -1.78 2.95; O 121: -0.41 -0.34 -3.28; O 97: -3.08 -2.04 0.54; Zn 50: 2.10 -2.73 -0.72; O 106: 0.66 -3.01 -1.94; Ga 44: 1.05 2.33 2.61; Ga 45: -0.72 -2.15 -2.92; In 6: -3.85 -0.12 0.04; In 16: -2.38 -3.13 -1.10", "about_this_form": ["A wider search in r²SCAN has since found a lower form at this site and charge.", "In r²SCAN this form's highest filled level lies over the conduction edge or within 0.3 eV of it, so in a larger cell the band may take its electrons.", "Its H is bonded as at charge +1, and metals nearby trap the two further electrons. Except in Ga-rich films with no In, such forms nearly always lie over their site's form at +1 in HSE06, even with the Fermi level at the conduction edge.", "The film doesn't go back once this defect is undone, so its changes include a lasting rearrangement."], "nuclei": [{"nucleus": "²H of atom 167", "is": "an H on metal", "neighbours_(and_how_many_O_each_metal_has)": "Ga at 1.68 Å (4 O), In at 1.94 Å (5 O); nearest O at 2.56 and 2.64 Å", "C_Q_MHz": {"r²SCAN": 0.069, "LAK": 0.071, "HSE06": 0.071}, "η": {"r²SCAN": 0.17, "LAK": 0.17, "HSE06": 0.17}}, {"nucleus": "¹⁷O of atom 166", "is": "the most changed O within 4 Å", "neighbours_(and_how_many_O_each_metal_has)": "Zn at 1.89 Å (4 O), Zn at 1.94 Å (4 O), In at 2.02 Å (6 O)", "from_the_defect_Å": 3.25, "in_the_perfect_film": "Zn at 2.03 Å (4 O), Zn at 2.09 Å (4 O), In at 2.10 Å (6 O), In at 2.20 Å (6 O)", "moved_from_there_Å": 0.33, "in_the_perfect_film_in_r²SCAN": {"C_Q_MHz": -1.82, "η": 0.49}, "C_Q_MHz": {"r²SCAN": 4.28, "LAK": 3.86, "HSE06": 4.5}, "η": {"r²SCAN": 0.63, "LAK": 0.66, "HSE06": 0.65}}, {"nucleus": "⁷¹Ga of atom 39", "is": "the nearest metal to an H on metal", "neighbours": "O at 1.82, 1.89, 1.94 and 2.19 Å; H at 1.68 Å; nearest metal Zn at 3.03 Å", "from_the_defect_Å": 1.68, "in_the_perfect_film": "O at 1.83, 1.85, 1.88 and 1.89 Å; nearest metal Zn at 3.04 Å", "moved_from_there_Å": 0.17, "in_the_perfect_film_in_r²SCAN": {"C_Q_MHz": -13.5, "η": 0.79}, "C_Q_MHz": {"r²SCAN": -15.9, "LAK": -16.0, "HSE06": -16.7}, "η": {"r²SCAN": 0.58, "LAK": 0.57, "HSE06": 0.6}}, {"nucleus": "¹¹⁵In of atom 16", "is": "a metal with a share of the trapped electrons", "neighbours": "O at 2.06, 2.09 and 2.24 Å; nearest metal Ga at 2.66 Å", "from_the_defect_Å": 3.84, "in_the_perfect_film": "O at 2.06, 2.11, 2.14, 2.20, 2.27 and 2.57 Å; nearest metal Ga at 3.11 Å", "moved_from_there_Å": 2.38, "s_electrons_gained_in_r²SCAN": 0.2, "in_the_perfect_film_in_r²SCAN": {"C_Q_MHz": -189, "η": 0.82}, "C_Q_MHz": {"r²SCAN": -278, "LAK": -294, "HSE06": -307}, "η": {"r²SCAN": 0.93, "LAK": 0.85, "HSE06": 0.88}}, {"nucleus": "⁷¹Ga of atom 45", "is": "a metal with a share of the trapped electrons", "neighbours": "O at 1.86, 1.87 and 1.90 Å; nearest metal In at 2.66 Å", "from_the_defect_Å": 3.66, "in_the_perfect_film": "O at 1.81, 1.82, 1.84 and 1.97 Å; nearest metal Zn at 3.07 Å", "moved_from_there_Å": 0.27, "s_electrons_gained_in_r²SCAN": 0.05, "in_the_perfect_film_in_r²SCAN": {"C_Q_MHz": 17.3, "η": 0.3}, "C_Q_MHz": {"r²SCAN": 19.9, "LAK": 20.5, "HSE06": 20.2}, "η": {"r²SCAN": 0.65, "LAK": 0.72, "HSE06": 0.65}}], "other_atoms_within_4_Å": {"columns": "the atom (and its neighbours), its distance from the defect in Å, C_Q in MHz in the perfect film in r²SCAN, the same here in r²SCAN, LAK and HSE06, and η here in r²SCAN", "rows": ["In 19 (5 O and 1 H, was 6 O) 1.94 198 176 173 184 0.21", "O 154 (In2GaZn, was In2Zn) 2.56 3.51 -2.94 -2.81 -3.07 0.85", "O 162 (Ga2Zn) 2.61 3.47 3.87 3.60 4.00 0.66", "Zn 71 (4 O) 2.66 16.1 23.7 24.0 24.2 0.63", "O 76 (In2Zn2) 2.75 1.88 -2.23 -2.03 -2.37 0.96", "O 89 (In3Ga) 2.78 -2.40 -2.17 -2.11 -2.23 0.64", "O 96 (InGa2Zn, was In2Ga2Zn) 2.80 -2.49 -3.81 -3.64 -3.97 0.60", "O 161 (InGa2Zn) 2.98 -2.16 -2.08 -2.00 -2.16 0.72", "O 99 (In2Ga2) 3.03 4.67 4.48 4.37 4.52 0.39", "O 113 (In3Zn) 3.04 -2.40 -2.39 -2.28 2.41 0.95", "In 17 (5 O) 3.19 170 216 214 231 0.63", "Ga 35 (5 O) 3.21 9.2 8.0 8.0 8.3 0.86", "O 121 (InGaZn) 3.32 6.12 6.51 6.14 6.68 0.15", "O 97 (In2Ga) 3.44 4.91 4.53 4.17 4.65 0.32", "Zn 50 (5 O) 3.45 -18.1 17.5 18.0 -18.0 0.99", "O 106 (InGaZn2) 3.55 -4.53 -3.25 -3.05 -3.30 0.51", "Ga 44 (4 O) 3.65 14.4 15.7 15.9 16.2 0.40", "In 6 (6 O) 3.70 -145 -159 -159 -168 0.56"]}, "run_times": ["r²SCAN ground state, with core levels and field gradients, in VASP, 2 runs (168 atoms): 657 to 687 s each on 16 vCPUs (AMD EPYC, Intel Xeon).", "LAK ground state, with core levels and field gradients, in VASP (168 atoms): 549 s on 16 vCPUs (AMD EPYC).", "HSE06 ground state, with core levels and field gradients, in VASP (168 atoms): 3,464 s on 16 vCPUs (Intel Xeon)."]}